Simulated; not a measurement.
{"formula": "BaHfF6", "space_group": "R-3m", "property": "electric field gradients and quadrupole couplings", "method": {"name": "r²SCAN", "program": "dft", "known_error": "In our tests on 74 crystals, 83 quadrupole couplings of various elements lay typically 10% from the measured ones, and within 25% four times in five, though small ones can be far off."}, "notes": ["The gradients are for atoms at rest. Vzz is the tensor's principal value of largest size. A coupling is the size of eQVzz/h, for the isotope's tabulated quadrupole moment Q (Stone, IAEA, INDC(NDS)-0833, 2021).", "Spin–orbit coupling is left out, which can move the gradients at and beside Hf. In our tests it moved some heavy elements' by next to nothing, and Bi's in Bi₂Se₃ by over half.", "The remaining notes are on the crystal's structure and ground state.", "The gap of a halide in r²SCAN is typically 25 to 35% too narrow, by our tests."], "caution": "Some of these results are doubtful; see the notes after them.", "structure": {"cell": {"a": 7.537, "c": 7.525}, "sites": [["Ba", "3a", 0, 0, 0], ["Hf", "3b", 0, 0, 0.5], ["F", "18h", 0.1204, 0.8796, 0.6643]], "relaxed_in": "r²SCAN", "starting_structure": "a calculated one from the Alexandria database"}, "values": {"sites": {"Ba": {"Vzz_1e21_V_per_m2": 10.2, "asymmetry": 0.0, "Vzz_axis": "along c", "isotope": "137Ba", "quadrupole_coupling_size_MHz": 58.5, "highest_NQR_line_MHz": 29.2}, "Hf": {"Vzz_1e21_V_per_m2": -14.7, "asymmetry": 0.0, "isotope": "177Hf", "quadrupole_coupling_size_MHz": 1198, "highest_NQR_line_MHz": 257}, "F": {"Vzz_1e21_V_per_m2": -3.06, "asymmetry": 0.81}}}, "ground_state": {"method": "r²SCAN", "program": "dft", "energy_above_hull_meV_per_atom": 36, "magnetic_order": "none"}, "notes_on_the_results": {"notes": ["Where the asymmetry is near 1, Vzz's sign and axis say little.", "The remaining notes are on the crystal's structure and ground state.", "The crystal lies 36 meV per atom above another structure of this formula, one built by analogy with a form of BaZrF₆, in space group P2_1/c."]}, "run_times": {"this_property": ["r²SCAN single point with electric field gradients (8 atoms, 320 k-points): 7 s on 4 vCPUs (AMD EPYC)."]}}